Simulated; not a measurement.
{"material": "amorphous Ga₀.₆Ba₀.₄O₁.₃ on GaN", "family": "amorphous insulators on GaN and silicon carbide", "design": {"channel": "GaN", "host": "Ga", "guest": "Ba", "share": 0.4, "nitrogen": 0}, "what": "one periodic stack of amorphous Ga₀.₆Ba₀.₄O₁.₃ and GaN(0001), with two interfaces", "formula": "Ba20Ga150H18N120O74", "method": "Quenched from the melt with the learned potential PET-MAD, and partly relaxed in r²SCAN with the channel's inner planes held. The barriers use this stack's line-up, HSE06 edges for the channel, and dielectric-dependent PBE0 edges for the vibrating glass. The channel is two mirrored halves, whose backs are capped with hydrogen and face each other across a gap.", "check_against_measurements": {"summary": "Barriers for holes were compared with 18 photoemission values from three groups, mostly of simple oxides on GaN. A change of insulator within one group's values was 0.63 eV off, against 1.03 eV for predicting no change, but among the metal oxides alone it was hardly better than predicting no change. Barriers for electrons failed the same check (1.6 eV off, no better than no change), and oxynitrides, the interface's own dipole and the other properties are unchecked.", "properties": {"barrier for holes": {"bar": "missed, with an error in a change of 0.63 eV, where 0.5 was allowed and predicting no change gives 1.03", "least_change_taken_as_resolved": "0.65 eV"}}, "failed": {"barrier for electrons": "an error in a change of 1.63 eV, against a bar of 0.50 and 1.60 for predicting no change"}}, "known_limit": "Against 12 measured cases on GaN and SiC, ten of this method's conduction edges were within about 0.8 eV, as often high as low. MgO's was about 3 eV too low, and that of an oxide of Al and Ti 1.5 eV too high. So a change in the barrier for electrons between insulators was no better than predicting none.", "caveats": ["By our own rule, a cell is partly crystallised if its cations' strongest Bragg peak is over half a perfect crystal's. Glassy ones have 0.15 to 0.4 of it, and some lie between.", "The hybrid's gaps of these glasses can miss those of real films by about 2 eV either way. Silica's is 9.9 eV against a measured 8.9 (Afanas'ev and Stesmans, 2000), and MgO's barriers on GaN are 2.3 eV for holes and 0.1 for electrons, against a measured 1.2 and 2.8 (Supardan and colleagues, 2019)."], "against_photoemission": "This very pair wasn't compared. In the check's Ga₂O₃ on GaN, the insulator's conduction edge over the channel's valence edge is 0.38 eV below one group's measured value, and the barrier for holes is within 0.1 eV of one group's measured value. This design may miss by another amount.", "quench_ps": 13.8, "partly_crystallised": false, "strongest_bragg_peak_of_the_cations": 0.205, "barriers_ev": {"electrons": 1.089, "holes": 0.937}, "r2scan_gap_at_one_k_point_ev": 2.033, "largest_force_left_ev_angstrom": 0.07, "structure_from_learned_potential": {"lattice_angstrom": [[9.567, 5.524, 0.0], [-9.567, 5.524, 0.0], [0.0, 0.0, 49.59]], "sites_fractional": [["Ga", 0.9985, 0.4988, 0.5661], ["Ga", 0.1677, 0.8304, 0.5671], ["Ga", 0.9965, 0.9966, 0.5633], ["Ga", 0.163, 0.3255, 0.5655], ["Ga", 0.3297, 0.6603, 0.5649], ["Ga", 0.3342, 0.1625, 0.5646], ["Ga", 0.4968, 0.496, 0.5655], ["Ga", 0.665, 0.8323, 0.5641], ["Ga", 0.4981, 0.9959, 0.5664], ["Ga", 0.6628, 0.3291, 0.5665], ["Ga", 0.8301, 0.6641, 0.5653], ["Ga", 0.8303, 0.1667, 0.5654], ["N", 0.165, 0.6631, 0.5527], ["N", 0.3321, 0.9956, 0.5524], ["N", 0.1657, 0.1628, 0.5522], ["N", 0.3293, 0.4934, 0.5531], ["N", 0.4968, 0.8278, 0.5527], ["N", 0.499, 0.3325, 0.5529], ["N", 0.6634, 0.6633, 0.5528], ["N", 0.8305, 0.9989, 0.5519], ["N", 0.6627, 0.1639, 0.553], ["N", 0.8299, 0.4975, 0.553], ["N", 0.9988, 0.829, 0.5535], ["N", 0.0002, 0.3319, 0.5532], ["Ga", 0.1661, 0.6662, 0.5136], ["Ga", 0.3331, 0.9989, 0.5135], ["Ga", 0.1671, 0.1667, 0.513], ["Ga", 0.3328, 0.4992, 0.5134], ["Ga", 0.4994, 0.8329, 0.5133], ["Ga", 0.5004, 0.3333, 0.5134], ["Ga", 0.6664, 0.6661, 0.5133], ["Ga", 0.8329, 0.0003, 0.5128], ["Ga", 0.6657, 0.1663, 0.5137], ["Ga", 0.8328, 0.4993, 0.5137], ["Ga", 0.0005, 0.8323, 0.5136], ["Ga", 0.0002, 0.3334, 0.5136], ["N", 0.0, 0.5, 0.5005], ["N", 0.1667, 0.8333, 0.5005], ["N", 0.0, 0.0, 0.5005], ["N", 0.1667, 0.3333, 0.5005], ["N", 0.3333, 0.6667, 0.5005], ["N", 0.3333, 0.1667, 0.5005], ["N", 0.5, 0.5, 0.5005], ["N", 0.6667, 0.8333, 0.5005], ["N", 0.5, 0.0, 0.5005], ["N", 0.6667, 0.3333, 0.5005], ["N", 0.8333, 0.6667, 0.5005], ["N", 0.8333, 0.1667, 0.5005], ["Ga", 0.0, 0.5, 0.461], ["Ga", 0.1667, 0.8333, 0.461], ["Ga", 0.0, 0.0, 0.461], ["Ga", 0.1667, 0.3333, 0.461], ["Ga", 0.3333, 0.6667, 0.461], ["Ga", 0.3333, 0.1667, 0.461], ["Ga", 0.5, 0.5, 0.461], ["Ga", 0.6667, 0.8333, 0.461], ["Ga", 0.5, 0.0, 0.461], ["Ga", 0.6667, 0.3333, 0.461], ["Ga", 0.8333, 0.6667, 0.461], ["Ga", 0.8333, 0.1667, 0.461], ["N", 0.1667, 0.6667, 0.4481], ["N", 0.3333, 1.0, 0.4481], ["N", 0.1667, 0.1667, 0.4481], ["N", 0.3333, 0.5, 0.4481], ["N", 0.5, 0.8333, 0.4481], ["N", 0.5, 0.3333, 0.4481], ["N", 0.6667, 0.6667, 0.4481], ["N", 0.8333, 1.0, 0.4481], ["N", 0.6667, 0.1667, 0.4481], ["N", 0.8333, 0.5, 0.4481], ["N", 0.0, 0.8333, 0.4481], ["N", 1.0, 0.3333, 0.4481], ["Ga", 0.1667, 0.6667, 0.4087], ["Ga", 0.3333, 1.0, 0.4087], ["Ga", 0.1667, 0.1667, 0.4087], ["Ga", 0.3333, 0.5, 0.4087], ["Ga", 0.5, 0.8333, 0.4087], ["Ga", 0.5, 0.3333, 0.4087], ["Ga", 0.6667, 0.6667, 0.4087], ["Ga", 0.8333, 1.0, 0.4087], ["Ga", 0.6667, 0.1667, 0.4087], ["Ga", 0.8333, 0.5, 0.4087], ["Ga", 0.0, 0.8333, 0.4087], ["Ga", 1.0, 0.3333, 0.4087], ["N", 0.0, 0.5, 0.3958], ["N", 0.1667, 0.8333, 0.3958], ["N", 0.0, 0.0, 0.3958], ["N", 0.1667, 0.3333, 0.3958], ["N", 0.3333, 0.6667, 0.3958], ["N", 0.3333, 0.1667, 0.3958], ["N", 0.5, 0.5, 0.3958], ["N", 0.6667, 0.8333, 0.3958], ["N", 0.5, 0.0, 0.3958], ["N", 0.6667, 0.3333, 0.3958], ["N", 0.8333, 0.6667, 0.3958], ["N", 0.8333, 0.1667, 0.3958], ["Ga", 0.0, 0.5, 0.3563], ["Ga", 0.1667, 0.8333, 0.3563], ["Ga", 0.0, 0.0, 0.3563], ["Ga", 0.1667, 0.3333, 0.3563], ["Ga", 0.3333, 0.6667, 0.3563], ["Ga", 0.3333, 0.1667, 0.3563], ["Ga", 0.5, 0.5, 0.3563], ["Ga", 0.6667, 0.8333, 0.3563], ["Ga", 0.5, 0.0, 0.3563], ["Ga", 0.6667, 0.3333, 0.3563], ["Ga", 0.8333, 0.6667, 0.3563], ["Ga", 0.8333, 0.1667, 0.3563], ["N", 0.1667, 0.6667, 0.3434], ["N", 0.3333, 1.0, 0.3434], ["N", 0.1667, 0.1667, 0.3434], ["N", 0.3333, 0.5, 0.3434], ["N", 0.5, 0.8333, 0.3434], ["N", 0.5, 0.3333, 0.3434], ["N", 0.6667, 0.6667, 0.3434], ["N", 0.8333, 1.0, 0.3434], ["N", 0.6667, 0.1667, 0.3434], ["N", 0.8333, 0.5, 0.3434], ["N", 0.0, 0.8333, 0.3434], ["N", 1.0, 0.3333, 0.3434], ["H", 0.3333, 1.0, 0.3228], ["H", 0.1667, 0.1667, 0.3228], ["H", 0.3333, 0.5, 0.3228], ["H", 0.5, 0.8333, 0.3228], ["H", 0.6667, 0.6667, 0.3228], ["H", 0.6667, 0.1667, 0.3228], ["H", 0.8333, 0.5, 0.3228], ["H", 0.0, 0.8333, 0.3228], ["H", 1.0, 0.3333, 0.3228], ["Ga", 0.0034, 0.5041, 0.9997], ["Ga", 0.1683, 0.8352, 0.0007], ["Ga", 0.003, 0.0052, 0.0026], ["Ga", 0.1694, 0.3335, 0.0003], ["Ga", 0.3331, 0.6656, 0.0001], ["Ga", 0.3353, 0.1668, 0.0002], ["Ga", 0.5034, 0.5019, 0.999], ["Ga", 0.6709, 0.8357, 0.0003], ["Ga", 0.5004, 0.0028, 0.002], ["Ga", 0.6689, 0.3353, 0.9997], ["Ga", 0.8346, 0.6708, 0.0017], ["Ga", 0.8302, 0.168, 0.0003], ["N", 0.1686, 0.6679, 0.0132], ["N", 0.3327, 0.0012, 0.014], ["N", 0.1708, 0.17, 0.0137], ["N", 0.3353, 0.5008, 0.0128], ["N", 0.501, 0.8331, 0.0122], ["N", 0.5022, 0.3345, 0.0121], ["N", 0.667, 0.6671, 0.0135], ["N", 0.8347, 0.0041, 0.0137], ["N", 0.6662, 0.1705, 0.0141], ["N", 0.8351, 0.5024, 0.0125], ["N", 0.0018, 0.8361, 0.0135], ["N", 0.0026, 0.3361, 0.012], ["Ga", 0.167, 0.6667, 0.0524], ["Ga", 0.3331, 0.0003, 0.0528], ["Ga", 0.1678, 0.1676, 0.0528], ["Ga", 0.334, 0.5002, 0.0521], ["Ga", 0.5001, 0.833, 0.0521], ["Ga", 0.5005, 0.3336, 0.0519], ["Ga", 0.6662, 0.6664, 0.0525], ["Ga", 0.8331, 0.0007, 0.0527], ["Ga", 0.6669, 0.1676, 0.0528], ["Ga", 0.8335, 0.4998, 0.0522], ["Ga", 0.0006, 0.8335, 0.0528], ["Ga", 0.0005, 0.3338, 0.0519], ["N", 0.0, 0.5, 0.0653], ["N", 0.1667, 0.8333, 0.0653], ["N", 0.0, 0.0, 0.0653], ["N", 0.1667, 0.3333, 0.0653], ["N", 0.3333, 0.6667, 0.0653], ["N", 0.3333, 0.1667, 0.0653], ["N", 0.5, 0.5, 0.0653], ["N", 0.6667, 0.8333, 0.0653], ["N", 0.5, 0.0, 0.0653], ["N", 0.6667, 0.3333, 0.0653], ["N", 0.8333, 0.6667, 0.0653], ["N", 0.8333, 0.1667, 0.0653], ["Ga", 0.0, 0.5, 0.1047], ["Ga", 0.1667, 0.8333, 0.1047], ["Ga", 0.0, 0.0, 0.1047], ["Ga", 0.1667, 0.3333, 0.1047], ["Ga", 0.3333, 0.6667, 0.1047], ["Ga", 0.3333, 0.1667, 0.1047], ["Ga", 0.5, 0.5, 0.1047], ["Ga", 0.6667, 0.8333, 0.1047], ["Ga", 0.5, 0.0, 0.1047], ["Ga", 0.6667, 0.3333, 0.1047], ["Ga", 0.8333, 0.6667, 0.1047], ["Ga", 0.8333, 0.1667, 0.1047], ["N", 0.1667, 0.6667, 0.1177], ["N", 0.3333, 1.0, 0.1177], ["N", 0.1667, 0.1667, 0.1177], ["N", 0.3333, 0.5, 0.1177], ["N", 0.5, 0.8333, 0.1177], ["N", 0.5, 0.3333, 0.1177], ["N", 0.6667, 0.6667, 0.1177], ["N", 0.8333, 1.0, 0.1177], ["N", 0.6667, 0.1667, 0.1177], ["N", 0.8333, 0.5, 0.1177], ["N", 0.0, 0.8333, 0.1177], ["N", 1.0, 0.3333, 0.1177], ["Ga", 0.1667, 0.6667, 0.1571], ["Ga", 0.3333, 1.0, 0.1571], ["Ga", 0.1667, 0.1667, 0.1571], ["Ga", 0.3333, 0.5, 0.1571], ["Ga", 0.5, 0.8333, 0.1571], ["Ga", 0.5, 0.3333, 0.1571], ["Ga", 0.6667, 0.6667, 0.1571], ["Ga", 0.8333, 1.0, 0.1571], ["Ga", 0.6667, 0.1667, 0.1571], ["Ga", 0.8333, 0.5, 0.1571], ["Ga", 0.0, 0.8333, 0.1571], ["Ga", 1.0, 0.3333, 0.1571], ["N", 0.0, 0.5, 0.17], ["N", 0.1667, 0.8333, 0.17], ["N", 0.0, 0.0, 0.17], ["N", 0.1667, 0.3333, 0.17], ["N", 0.3333, 0.6667, 0.17], ["N", 0.3333, 0.1667, 0.17], ["N", 0.5, 0.5, 0.17], ["N", 0.6667, 0.8333, 0.17], ["N", 0.5, 0.0, 0.17], ["N", 0.6667, 0.3333, 0.17], ["N", 0.8333, 0.6667, 0.17], ["N", 0.8333, 0.1667, 0.17], ["Ga", 0.0, 0.5, 0.2095], ["Ga", 0.1667, 0.8333, 0.2095], ["Ga", 0.0, 0.0, 0.2095], ["Ga", 0.1667, 0.3333, 0.2095], ["Ga", 0.3333, 0.6667, 0.2095], ["Ga", 0.3333, 0.1667, 0.2095], ["Ga", 0.5, 0.5, 0.2095], ["Ga", 0.6667, 0.8333, 0.2095], ["Ga", 0.5, 0.0, 0.2095], ["Ga", 0.6667, 0.3333, 0.2095], ["Ga", 0.8333, 0.6667, 0.2095], ["Ga", 0.8333, 0.1667, 0.2095], ["N", 0.1667, 0.6667, 0.2224], ["N", 0.3333, 1.0, 0.2224], ["N", 0.1667, 0.1667, 0.2224], ["N", 0.3333, 0.5, 0.2224], ["N", 0.5, 0.8333, 0.2224], ["N", 0.5, 0.3333, 0.2224], ["N", 0.6667, 0.6667, 0.2224], ["N", 0.8333, 1.0, 0.2224], ["N", 0.6667, 0.1667, 0.2224], ["N", 0.8333, 0.5, 0.2224], ["N", 0.0, 0.8333, 0.2224], ["N", 1.0, 0.3333, 0.2224], ["H", 0.3333, 1.0, 0.243], ["H", 0.1667, 0.1667, 0.243], ["H", 0.3333, 0.5, 0.243], ["H", 0.5, 0.8333, 0.243], ["H", 0.6667, 0.6667, 0.243], ["H", 0.6667, 0.1667, 0.243], ["H", 0.8333, 0.5, 0.243], ["H", 0.0, 0.8333, 0.243], ["H", 1.0, 0.3333, 0.243], ["Ga", 0.6136, 0.9375, 0.8468], ["Ga", 0.8444, 0.526, 0.949], ["O", 0.6313, 0.6908, 0.653], ["O", 0.7876, 0.3842, 0.7367], ["Ba", 0.0425, 0.7286, 0.8088], ["Ga", 0.4458, 0.067, 0.8294], ["O", 0.7862, 0.3972, 0.7933], ["O", 0.1505, 0.0517, 0.6477], ["O", 0.9571, 0.3852, 0.8762], ["O", 0.9761, 0.4932, 0.6026], ["O", 0.7073, 0.1197, 0.9147], ["Ga", 0.9759, 0.5454, 0.8896], ["O", 0.9964, 0.0139, 0.6007], ["Ba", 0.9509, 0.2448, 0.719], ["Ba", 0.3826, 0.8984, 0.7682], ["O", 0.7873, 0.1044, 0.8452], ["O", 0.6623, 0.3352, 0.6037], ["O", 0.8446, 0.6824, 0.9635], ["Ga", 0.9156, 0.4345, 0.7653], ["O", 0.3363, 0.8351, 0.6524], ["Ga", 0.9406, 0.93, 0.7788], ["O", 0.7022, 0.8319, 0.8441], ["O", 0.3088, 0.6351, 0.9621], ["O", 0.1845, 0.3212, 0.9623], ["O", 0.694, 0.5321, 0.6932], ["Ba", 0.2269, 0.0446, 0.7215], ["O", 0.007, 0.5338, 0.9621], ["Ga", 0.8572, 0.8511, 0.9505], ["Ba", 0.9661, 0.3299, 0.6415], ["Ba", 0.2287, 0.1745, 0.8116], ["Ba", 0.8031, 0.7105, 0.8755], ["O", 0.1807, 0.8175, 0.6033], ["Ga", 0.8274, 0.47, 0.6878], ["O", 0.6907, 0.3528, 0.961], ["O", 0.6942, 0.8362, 0.6018], ["O", 0.8059, 0.1781, 0.9647], ["O", 0.827, 0.5233, 0.9125], ["Ba", 0.3975, 0.7094, 0.688], ["Ga", 0.8327, 0.0063, 0.6152], ["Ba", 0.2341, 0.8725, 0.879], ["O", 0.5101, 0.7715, 0.7569], ["O", 0.1221, 0.9879, 0.7689], ["O", 0.5269, 0.9636, 0.8173], ["Ga", 0.6658, 0.8843, 0.7365], ["Ga", 0.8782, 0.0024, 0.8414], ["Ba", 0.3346, 0.4994, 0.7546], ["O", 0.8463, 0.7502, 0.7917], ["O", 0.5478, 0.4425, 0.7698], ["O", 0.6755, 0.0523, 0.7264], ["O", 0.1147, 0.199, 0.9131], ["Ga", 0.275, 0.3409, 0.6761], ["O", 0.4167, 0.3203, 0.661], ["O", 0.8301, 0.1575, 0.602], ["O", 0.5055, 0.1395, 0.8642], ["Ga", 0.1722, 0.1376, 0.6152], ["Ga", 0.5135, 0.3776, 0.6937], ["O", 0.3236, 0.6465, 0.6032], ["O", 0.5003, 0.2327, 0.8116], ["Ga", 0.334, 0.9999, 0.9433], ["O", 0.6985, 0.8391, 0.964], ["O", 0.0086, 0.0104, 0.965], ["O", 0.4906, 0.973, 0.6027], ["O", 0.0419, 0.6242, 0.7609], ["Ga", 0.0362, 0.0203, 0.8997], ["Ga", 0.7368, 0.7235, 0.6829], ["O", 0.9956, 0.327, 0.7678], ["Ba", 0.7756, 0.6274, 0.7452], ["Ga", 0.5953, 0.3115, 0.7792], ["Ga", 0.1168, 0.6489, 0.7251], ["Ba", 0.7485, 0.3435, 0.8459], ["O", 0.8417, 0.9655, 0.7527], ["O", 0.5069, 0.8991, 0.8774], ["O", 0.1084, 0.1905, 0.6889], ["O", 0.648, 0.7555, 0.7106], ["O", 0.9251, 0.857, 0.6834], ["O", 0.1296, 0.6045, 0.9111], ["Ga", 0.1666, 0.1443, 0.9455], ["Ga", 0.6586, 0.6693, 0.6183], ["O", 0.3789, 0.4151, 0.7081], ["Ga", 0.3366, 0.4875, 0.948], ["O", 0.2592, 0.9494, 0.8268], ["O", 0.9968, 0.6625, 0.8613], ["O", 0.4955, 0.503, 0.9623], ["O", 0.259, 0.8316, 0.722], ["Ba", 0.2118, 0.4323, 0.8697], ["O", 0.3313, 0.1603, 0.6013], ["O", 0.4971, 0.0239, 0.9656], ["O", 0.979, 0.6256, 0.7013], ["O", 0.1759, 0.0035, 0.9184], ["O", 0.0159, 0.0033, 0.863], ["O", 0.1872, 0.8371, 0.964], ["O", 0.772, 0.2842, 0.688], ["O", 0.183, 0.3175, 0.6044], ["Ba", 0.5658, 0.5608, 0.8186], ["O", 0.8043, 0.6471, 0.604], ["O", 0.4935, 0.5235, 0.6037], ["O", 0.3172, 0.1468, 0.9627], ["O", 0.4983, 0.2136, 0.7058], ["O", 0.8641, 0.5096, 0.6508], ["O", 0.8657, 0.8857, 0.9147], ["Ba", 0.7749, 0.1173, 0.7873], ["Ga", 0.6483, 0.1649, 0.9472], ["Ga", 0.8182, 0.4906, 0.6153], ["Ba", 0.9696, 0.3063, 0.9268], ["Ba", 0.4913, 0.1499, 0.6402], ["Ga", 0.5558, 0.0735, 0.8935], ["O", 0.182, 0.5285, 0.7184], ["Ba", 0.5395, 0.8018, 0.924], ["Ga", 0.0011, 0.0309, 0.6677], ["O", 0.9543, 0.0474, 0.8077], ["O", 0.3098, 0.4234, 0.826], ["Ga", 0.644, 0.2061, 0.7231], ["O", 0.8711, 0.0558, 0.6503], ["O", 0.3753, 0.5156, 0.9125], ["O", 0.2574, 0.467, 0.6536], ["Ba", 0.0749, 0.7736, 0.6525], ["Ba", 0.5259, 0.3833, 0.9093], ["O", 0.6258, 0.48, 0.8627], ["Ga", 0.3384, 0.8169, 0.6164], ["Ga", 0.1947, 0.6969, 0.9434], ["O", 0.5501, 0.1564, 0.7587], ["O", 0.4871, 0.1406, 0.9213], ["Ga", 0.3238, 0.4909, 0.6188], ["O", 0.3396, 0.855, 0.9241]]}, "structure_after_r2scan": {"lattice_angstrom": [[9.567, 5.524, 0.0], [-9.567, 5.524, 0.0], [0.0, 0.0, 49.59]], "sites_fractional": [["Ga", 0.9995, 0.5001, 0.5663], ["Ga", 0.1685, 0.8315, 0.5668], ["Ga", 0.9977, 0.9981, 0.5635], ["Ga", 0.1643, 0.3269, 0.5657], ["Ga", 0.3306, 0.6619, 0.565], ["Ga", 0.3351, 0.1632, 0.5648], ["Ga", 0.4979, 0.4976, 0.5656], ["Ga", 0.666, 0.8334, 0.5642], ["Ga", 0.4991, 0.9974, 0.5664], ["Ga", 0.6637, 0.3301, 0.5665], ["Ga", 0.831, 0.665, 0.5654], ["Ga", 0.8312, 0.1681, 0.5656], ["N", 0.1659, 0.6639, 0.5526], ["N", 0.3333, 0.9969, 0.5522], ["N", 0.1666, 0.1641, 0.5522], ["N", 0.3305, 0.4949, 0.5531], ["N", 0.498, 0.829, 0.5527], ["N", 0.4998, 0.3338, 0.5529], ["N", 0.6645, 0.6646, 0.5528], ["N", 0.8315, 0.0001, 0.5519], ["N", 0.664, 0.1652, 0.5529], ["N", 0.831, 0.4988, 0.5529], ["N", 0.9993, 0.8303, 0.5535], ["N", 0.0012, 0.3331, 0.5533], ["Ga", 0.1663, 0.6664, 0.5136], ["Ga", 0.3334, 0.9993, 0.5135], ["Ga", 0.1672, 0.167, 0.5131], ["Ga", 0.3328, 0.4993, 0.5135], ["Ga", 0.4995, 0.8332, 0.5134], ["Ga", 0.5005, 0.3336, 0.5136], ["Ga", 0.6665, 0.6663, 0.5134], ["Ga", 0.833, 0.0005, 0.513], ["Ga", 0.6659, 0.1664, 0.5137], ["Ga", 0.833, 0.4996, 0.5137], ["Ga", 0.0004, 0.8325, 0.5137], ["Ga", 0.0004, 0.3337, 0.5138], ["N", 0.0, 0.5, 0.5005], ["N", 0.1667, 0.8333, 0.5005], ["N", 0.0, 0.0, 0.5005], ["N", 0.1667, 0.3333, 0.5005], ["N", 0.3333, 0.6667, 0.5005], ["N", 0.3333, 0.1667, 0.5005], ["N", 0.5, 0.5, 0.5005], ["N", 0.6667, 0.8333, 0.5005], ["N", 0.5, 0.0, 0.5005], ["N", 0.6667, 0.3333, 0.5005], ["N", 0.8333, 0.6667, 0.5005], ["N", 0.8333, 0.1667, 0.5005], ["Ga", 0.0, 0.5, 0.461], ["Ga", 0.1667, 0.8333, 0.461], ["Ga", 0.0, 0.0, 0.461], ["Ga", 0.1667, 0.3333, 0.461], ["Ga", 0.3333, 0.6667, 0.461], ["Ga", 0.3333, 0.1667, 0.461], ["Ga", 0.5, 0.5, 0.461], ["Ga", 0.6667, 0.8333, 0.461], ["Ga", 0.5, 0.0, 0.461], ["Ga", 0.6667, 0.3333, 0.461], ["Ga", 0.8333, 0.6667, 0.461], ["Ga", 0.8333, 0.1667, 0.461], ["N", 0.1667, 0.6667, 0.4481], ["N", 0.3333, 1.0, 0.4481], ["N", 0.1667, 0.1667, 0.4481], ["N", 0.3333, 0.5, 0.4481], ["N", 0.5, 0.8333, 0.4481], ["N", 0.5, 0.3333, 0.4481], ["N", 0.6667, 0.6667, 0.4481], ["N", 0.8333, 1.0, 0.4481], ["N", 0.6667, 0.1667, 0.4481], ["N", 0.8333, 0.5, 0.4481], ["N", 0.0, 0.8333, 0.4481], ["N", 1.0, 0.3333, 0.4481], ["Ga", 0.1667, 0.6667, 0.4087], ["Ga", 0.3333, 1.0, 0.4087], ["Ga", 0.1667, 0.1667, 0.4087], ["Ga", 0.3333, 0.5, 0.4087], ["Ga", 0.5, 0.8333, 0.4087], ["Ga", 0.5, 0.3333, 0.4087], ["Ga", 0.6667, 0.6667, 0.4087], ["Ga", 0.8333, 1.0, 0.4087], ["Ga", 0.6667, 0.1667, 0.4087], ["Ga", 0.8333, 0.5, 0.4087], ["Ga", 0.0, 0.8333, 0.4087], ["Ga", 1.0, 0.3333, 0.4087], ["N", 0.0, 0.5, 0.3958], ["N", 0.1667, 0.8333, 0.3958], ["N", 0.0, 0.0, 0.3958], ["N", 0.1667, 0.3333, 0.3958], ["N", 0.3333, 0.6667, 0.3958], ["N", 0.3333, 0.1667, 0.3958], ["N", 0.5, 0.5, 0.3958], ["N", 0.6667, 0.8333, 0.3958], ["N", 0.5, 0.0, 0.3958], ["N", 0.6667, 0.3333, 0.3958], ["N", 0.8333, 0.6667, 0.3958], ["N", 0.8333, 0.1667, 0.3958], ["Ga", 0.0, 0.5, 0.3563], ["Ga", 0.1667, 0.8333, 0.3563], ["Ga", 0.0, 0.0, 0.3563], ["Ga", 0.1667, 0.3333, 0.3563], ["Ga", 0.3333, 0.6667, 0.3563], ["Ga", 0.3333, 0.1667, 0.3563], ["Ga", 0.5, 0.5, 0.3563], ["Ga", 0.6667, 0.8333, 0.3563], ["Ga", 0.5, 0.0, 0.3563], ["Ga", 0.6667, 0.3333, 0.3563], ["Ga", 0.8333, 0.6667, 0.3563], ["Ga", 0.8333, 0.1667, 0.3563], ["N", 0.1667, 0.6667, 0.3434], ["N", 0.3333, 1.0, 0.3434], ["N", 0.1667, 0.1667, 0.3434], ["N", 0.3333, 0.5, 0.3434], ["N", 0.5, 0.8333, 0.3434], ["N", 0.5, 0.3333, 0.3434], ["N", 0.6667, 0.6667, 0.3434], ["N", 0.8333, 1.0, 0.3434], ["N", 0.6667, 0.1667, 0.3434], ["N", 0.8333, 0.5, 0.3434], ["N", 0.0, 0.8333, 0.3434], ["N", 1.0, 0.3333, 0.3434], ["H", 0.3333, 1.0, 0.3228], ["H", 0.1667, 0.1667, 0.3228], ["H", 0.3333, 0.5, 0.3228], ["H", 0.5, 0.8333, 0.3228], ["H", 0.6667, 0.6667, 0.3228], ["H", 0.6667, 0.1667, 0.3228], ["H", 0.8333, 0.5, 0.3228], ["H", 0.0, 0.8333, 0.3228], ["H", 1.0, 0.3333, 0.3228], ["Ga", 0.0032, 0.5045, 0.9995], ["Ga", 0.1684, 0.8353, 0.0006], ["Ga", 0.0029, 0.0058, 0.0023], ["Ga", 0.1697, 0.3338, 0.0001], ["Ga", 0.3327, 0.6656, 1.0], ["Ga", 0.3347, 0.1665, 0.0], ["Ga", 0.5034, 0.5022, 0.9989], ["Ga", 0.6705, 0.8357, 0.0001], ["Ga", 0.5002, 0.0031, 0.0016], ["Ga", 0.669, 0.3358, 0.9995], ["Ga", 0.8347, 0.6713, 0.0014], ["Ga", 0.83, 0.1678, 1.0], ["N", 0.1686, 0.6681, 0.0132], ["N", 0.3328, 0.0013, 0.014], ["N", 0.1707, 0.1702, 0.0136], ["N", 0.3352, 0.501, 0.0128], ["N", 0.5007, 0.8334, 0.012], ["N", 0.502, 0.3344, 0.0121], ["N", 0.6673, 0.6674, 0.0134], ["N", 0.8348, 0.0042, 0.0136], ["N", 0.6663, 0.1708, 0.014], ["N", 0.8353, 0.5031, 0.0125], ["N", 0.002, 0.8366, 0.0134], ["N", 0.0027, 0.3363, 0.0118], ["Ga", 0.167, 0.6667, 0.0523], ["Ga", 0.3331, 0.0004, 0.0527], ["Ga", 0.1677, 0.1676, 0.0527], ["Ga", 0.3338, 0.5001, 0.0521], ["Ga", 0.5, 0.8331, 0.052], ["Ga", 0.5005, 0.3335, 0.0518], ["Ga", 0.6663, 0.6664, 0.0524], ["Ga", 0.8331, 0.0007, 0.0526], ["Ga", 0.6667, 0.1677, 0.0527], ["Ga", 0.8334, 0.5, 0.0522], ["Ga", 0.0005, 0.8336, 0.0526], ["Ga", 0.0005, 0.3338, 0.0517], ["N", 0.0, 0.5, 0.0653], ["N", 0.1667, 0.8333, 0.0653], ["N", 0.0, 0.0, 0.0653], ["N", 0.1667, 0.3333, 0.0653], ["N", 0.3333, 0.6667, 0.0653], ["N", 0.3333, 0.1667, 0.0653], ["N", 0.5, 0.5, 0.0653], ["N", 0.6667, 0.8333, 0.0653], ["N", 0.5, 0.0, 0.0653], ["N", 0.6667, 0.3333, 0.0653], ["N", 0.8333, 0.6667, 0.0653], ["N", 0.8333, 0.1667, 0.0653], ["Ga", 0.0, 0.5, 0.1047], ["Ga", 0.1667, 0.8333, 0.1047], ["Ga", 0.0, 0.0, 0.1047], ["Ga", 0.1667, 0.3333, 0.1047], ["Ga", 0.3333, 0.6667, 0.1047], ["Ga", 0.3333, 0.1667, 0.1047], ["Ga", 0.5, 0.5, 0.1047], ["Ga", 0.6667, 0.8333, 0.1047], ["Ga", 0.5, 0.0, 0.1047], ["Ga", 0.6667, 0.3333, 0.1047], ["Ga", 0.8333, 0.6667, 0.1047], ["Ga", 0.8333, 0.1667, 0.1047], ["N", 0.1667, 0.6667, 0.1177], ["N", 0.3333, 1.0, 0.1177], ["N", 0.1667, 0.1667, 0.1177], ["N", 0.3333, 0.5, 0.1177], ["N", 0.5, 0.8333, 0.1177], ["N", 0.5, 0.3333, 0.1177], ["N", 0.6667, 0.6667, 0.1177], ["N", 0.8333, 1.0, 0.1177], ["N", 0.6667, 0.1667, 0.1177], ["N", 0.8333, 0.5, 0.1177], ["N", 0.0, 0.8333, 0.1177], ["N", 1.0, 0.3333, 0.1177], ["Ga", 0.1667, 0.6667, 0.1571], ["Ga", 0.3333, 1.0, 0.1571], ["Ga", 0.1667, 0.1667, 0.1571], ["Ga", 0.3333, 0.5, 0.1571], ["Ga", 0.5, 0.8333, 0.1571], ["Ga", 0.5, 0.3333, 0.1571], ["Ga", 0.6667, 0.6667, 0.1571], ["Ga", 0.8333, 1.0, 0.1571], ["Ga", 0.6667, 0.1667, 0.1571], ["Ga", 0.8333, 0.5, 0.1571], ["Ga", 0.0, 0.8333, 0.1571], ["Ga", 1.0, 0.3333, 0.1571], ["N", 0.0, 0.5, 0.17], ["N", 0.1667, 0.8333, 0.17], ["N", 0.0, 0.0, 0.17], ["N", 0.1667, 0.3333, 0.17], ["N", 0.3333, 0.6667, 0.17], ["N", 0.3333, 0.1667, 0.17], ["N", 0.5, 0.5, 0.17], ["N", 0.6667, 0.8333, 0.17], ["N", 0.5, 0.0, 0.17], ["N", 0.6667, 0.3333, 0.17], ["N", 0.8333, 0.6667, 0.17], ["N", 0.8333, 0.1667, 0.17], ["Ga", 0.0, 0.5, 0.2095], ["Ga", 0.1667, 0.8333, 0.2095], ["Ga", 0.0, 0.0, 0.2095], ["Ga", 0.1667, 0.3333, 0.2095], ["Ga", 0.3333, 0.6667, 0.2095], ["Ga", 0.3333, 0.1667, 0.2095], ["Ga", 0.5, 0.5, 0.2095], ["Ga", 0.6667, 0.8333, 0.2095], ["Ga", 0.5, 0.0, 0.2095], ["Ga", 0.6667, 0.3333, 0.2095], ["Ga", 0.8333, 0.6667, 0.2095], ["Ga", 0.8333, 0.1667, 0.2095], ["N", 0.1667, 0.6667, 0.2224], ["N", 0.3333, 1.0, 0.2224], ["N", 0.1667, 0.1667, 0.2224], ["N", 0.3333, 0.5, 0.2224], ["N", 0.5, 0.8333, 0.2224], ["N", 0.5, 0.3333, 0.2224], ["N", 0.6667, 0.6667, 0.2224], ["N", 0.8333, 1.0, 0.2224], ["N", 0.6667, 0.1667, 0.2224], ["N", 0.8333, 0.5, 0.2224], ["N", 0.0, 0.8333, 0.2224], ["N", 1.0, 0.3333, 0.2224], ["H", 0.3333, 1.0, 0.243], ["H", 0.1667, 0.1667, 0.243], ["H", 0.3333, 0.5, 0.243], ["H", 0.5, 0.8333, 0.243], ["H", 0.6667, 0.6667, 0.243], ["H", 0.6667, 0.1667, 0.243], ["H", 0.8333, 0.5, 0.243], ["H", 0.0, 0.8333, 0.243], ["H", 1.0, 0.3333, 0.243], ["Ga", 0.6164, 0.9446, 0.8465], ["Ga", 0.8446, 0.5269, 0.9487], ["O", 0.6357, 0.6949, 0.6532], ["O", 0.7932, 0.3928, 0.7351], ["Ba", 0.046, 0.7357, 0.8085], ["Ga", 0.4478, 0.0741, 0.8294], ["O", 0.7874, 0.4088, 0.7921], ["O", 0.152, 0.0536, 0.6479], ["O", 0.9575, 0.3867, 0.8759], ["O", 0.9766, 0.4947, 0.6027], ["O", 0.7082, 0.1281, 0.9142], ["Ga", 0.9763, 0.5465, 0.8894], ["O", 0.9983, 0.0177, 0.6009], ["Ba", 0.9547, 0.2478, 0.7192], ["Ba", 0.3858, 0.9083, 0.7678], ["O", 0.7906, 0.1103, 0.844], ["O", 0.6628, 0.3359, 0.6036], ["O", 0.8442, 0.6832, 0.9631], ["Ga", 0.9174, 0.4423, 0.7645], ["O", 0.3355, 0.8395, 0.6523], ["Ga", 0.9468, 0.94, 0.7777], ["O", 0.7036, 0.837, 0.8434], ["O", 0.309, 0.6353, 0.962], ["O", 0.1862, 0.3221, 0.9621], ["O", 0.6977, 0.5366, 0.6933], ["Ba", 0.2307, 0.0487, 0.7196], ["O", 0.0063, 0.5343, 0.962], ["Ga", 0.8558, 0.8518, 0.9503], ["Ba", 0.9659, 0.332, 0.6424], ["Ba", 0.2349, 0.1854, 0.8096], ["Ba", 0.8048, 0.7148, 0.8752], ["O", 0.1811, 0.8193, 0.603], ["Ga", 0.8312, 0.4731, 0.6886], ["O", 0.6919, 0.3538, 0.9609], ["O", 0.6962, 0.8377, 0.6018], ["O", 0.804, 0.1753, 0.9644], ["O", 0.8269, 0.5249, 0.9122], ["Ba", 0.4017, 0.7185, 0.688], ["Ga", 0.8338, 0.008, 0.6154], ["Ba", 0.2331, 0.8757, 0.8786], ["O", 0.514, 0.7809, 0.7569], ["O", 0.1286, 0.0017, 0.7672], ["O", 0.5273, 0.9698, 0.8172], ["Ga", 0.669, 0.891, 0.7361], ["Ga", 0.8808, 0.0069, 0.8405], ["Ba", 0.3399, 0.5099, 0.7541], ["O", 0.8535, 0.7601, 0.7906], ["O", 0.5459, 0.4465, 0.7696], ["O", 0.6773, 0.0566, 0.7251], ["O", 0.1169, 0.2022, 0.9127], ["Ga", 0.2778, 0.348, 0.676], ["O", 0.4184, 0.3271, 0.6604], ["O", 0.8313, 0.1594, 0.6022], ["O", 0.5112, 0.1501, 0.8638], ["Ga", 0.1741, 0.1402, 0.6156], ["Ga", 0.5165, 0.3829, 0.6931], ["O", 0.3245, 0.6487, 0.6031], ["O", 0.5038, 0.2383, 0.8112], ["Ga", 0.3333, 0.9994, 0.9432], ["O", 0.6965, 0.838, 0.9639], ["O", 0.0068, 0.0118, 0.9647], ["O", 0.4914, 0.9749, 0.6027], ["O", 0.0454, 0.6315, 0.7603], ["Ga", 0.0338, 0.0224, 0.8996], ["Ga", 0.7395, 0.7269, 0.6833], ["O", 0.9935, 0.3316, 0.7675], ["Ba", 0.7755, 0.6309, 0.7454], ["Ga", 0.5965, 0.3179, 0.7789], ["Ga", 0.1214, 0.6561, 0.7247], ["Ba", 0.753, 0.3526, 0.8449], ["O", 0.8449, 0.9749, 0.7522], ["O", 0.5093, 0.9067, 0.877], ["O", 0.1107, 0.1969, 0.6882], ["O", 0.6507, 0.7586, 0.711], ["O", 0.9276, 0.8615, 0.6837], ["O", 0.1284, 0.602, 0.9112], ["Ga", 0.166, 0.1443, 0.9451], ["Ga", 0.6602, 0.6711, 0.6185], ["O", 0.382, 0.4193, 0.7079], ["Ga", 0.3384, 0.489, 0.9478], ["O", 0.2604, 0.9589, 0.8269], ["O", 0.9981, 0.6642, 0.8612], ["O", 0.4961, 0.5031, 0.9623], ["O", 0.2636, 0.8386, 0.7213], ["Ba", 0.2115, 0.4319, 0.8698], ["O", 0.3314, 0.1601, 0.6014], ["O", 0.4969, 0.0254, 0.9652], ["O", 0.9856, 0.6316, 0.7003], ["O", 0.1695, 0.0005, 0.9185], ["O", 0.0142, 0.0057, 0.863], ["O", 0.1876, 0.8364, 0.964], ["O", 0.7798, 0.2881, 0.6874], ["O", 0.186, 0.3201, 0.6044], ["Ba", 0.5659, 0.5688, 0.8181], ["O", 0.8049, 0.6477, 0.604], ["O", 0.495, 0.5269, 0.6037], ["O", 0.3144, 0.1444, 0.9627], ["O", 0.5033, 0.2184, 0.7044], ["O", 0.8632, 0.5105, 0.6509], ["O", 0.8618, 0.8883, 0.9145], ["Ba", 0.7756, 0.1216, 0.7872], ["Ga", 0.6483, 0.1672, 0.947], ["Ga", 0.8182, 0.491, 0.6156], ["Ba", 0.97, 0.3081, 0.9268], ["Ba", 0.492, 0.1518, 0.6405], ["Ga", 0.5565, 0.0802, 0.893], ["O", 0.1868, 0.5357, 0.718], ["Ba", 0.5412, 0.8068, 0.9234], ["Ga", 0.003, 0.0349, 0.6679], ["O", 0.9598, 0.0537, 0.8071], ["O", 0.3107, 0.4319, 0.8254], ["Ga", 0.6482, 0.2112, 0.7224], ["O", 0.871, 0.0564, 0.6505], ["O", 0.3788, 0.5198, 0.9123], ["O", 0.2595, 0.4735, 0.6536], ["Ba", 0.0736, 0.7747, 0.6523], ["Ba", 0.5268, 0.3853, 0.9081], ["O", 0.6264, 0.4867, 0.8621], ["Ga", 0.3385, 0.8195, 0.6164], ["Ga", 0.195, 0.697, 0.9432], ["O", 0.5576, 0.165, 0.7581], ["O", 0.482, 0.1402, 0.9207], ["Ga", 0.3255, 0.494, 0.619], ["O", 0.3374, 0.8543, 0.9237]]}, "definitions": "The barrier for holes is the channel's valence edge less the insulator's, and that for electrons is the insulator's conduction edge less the channel's. By our own rule, the glass's valence edge passes over one filled level for every 20 anions, which in oxides usually puts it 0.2 to 0.7 eV under the highest, and with nitrogen can put it further. Its conduction edge passes over up to as many empty levels that are spread over fewer than ten atoms.", "run_times": ["r²SCAN and HSE06 on the channel's crystal (4 atoms): 11 s on 16 vCPUs (Intel Xeon).", "melt, quench and vibrations of the glass with PET-MAD, 6 runs (108 atoms): 1,372 to 1,955 s each on 4 vCPUs (AMD EPYC).", "r²SCAN relaxation of the glass in the DFT code, 6 runs (108 atoms): 368 to 705 s each on 16 vCPUs (Intel Xeon).", "levels of the glass in the DFT code, once with HSE06 and twice with dielectric-dependent PBE0, 6 runs (108 atoms): 578 to 1,204 s each on 16 vCPUs (Intel Xeon).", "melt and quench of the insulator on the channel with PET-MAD, 10 runs (292 atoms): 1,110 to 1,797 s each on 16 vCPUs (AMD EPYC, Intel Xeon).", "r²SCAN relaxation of the stack in the DFT code, 10 runs (382 atoms): 435 to 1,446 s each on 16 vCPUs (Intel Xeon)."]}